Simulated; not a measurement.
{"formula": "BeP2", "space_group": "P2_1/c", "property": "electric field gradients and quadrupole couplings", "method": {"name": "r²SCAN", "program": "dft", "known_error": "In our tests on 74 crystals, 83 quadrupole couplings of various elements lay typically 10% from the measured ones, and within 25% four times in five, though small ones can be far off."}, "notes": ["The gradients are for atoms at rest. Vzz is the tensor's principal value of largest size. A coupling is the size of eQVzz/h, for the isotope's tabulated quadrupole moment Q (Stone, IAEA, INDC(NDS)-0833, 2021). A site's number counts its element's sites in the structure's order.", "The remaining notes are on the crystal's structure and ground state.", "The gap in r²SCAN is typically 20 to 30% too narrow, by our tests."], "structure": {"cell": {"a": 8.202, "b": 6.884, "c": 7.078, "beta": 102.45}, "sites": [["Be", "4e", 0.0906, 0.2495, 0.3974], ["Be", "4e", 0.3876, 0.5944, 0.2224], ["P", "4e", 0.057, 0.7464, 0.8894], ["P", "4e", 0.2367, 0.5129, 0.4303], ["P", "4e", 0.24, 0.5105, 0.9386], ["P", "4e", 0.3889, 0.5808, 0.7213]], "relaxed_in": "r²SCAN", "starting_structure": "a guess, made by putting other elements into another crystal's structure, and relaxing or resizing it with learned potentials"}, "values": {"sites": {"Be1": {"Vzz_1e21_V_per_m2": -0.07, "asymmetry": 0.54, "Vzz_axis": "at 34° to its shortest bond (to P)", "isotope": "9Be", "quadrupole_coupling_size_MHz": 0.089, "highest_NQR_line_MHz": 0.047}, "Be2": {"Vzz_1e21_V_per_m2": 0.12, "asymmetry": 0.51, "Vzz_axis": "at 86° to its shortest bond (to P)", "isotope": "9Be", "quadrupole_coupling_size_MHz": 0.153, "highest_NQR_line_MHz": 0.08}, "P1": {"Vzz_1e21_V_per_m2": -11.1, "asymmetry": 0.73}, "P2": {"Vzz_1e21_V_per_m2": -10.3, "asymmetry": 0.7}, "P3": {"Vzz_1e21_V_per_m2": -10.3, "asymmetry": 0.71}, "P4": {"Vzz_1e21_V_per_m2": -10.4, "asymmetry": 0.68}}}, "ground_state": {"method": "r²SCAN", "program": "dft", "energy_above_hull_meV_per_atom": 0, "magnetic_order": "none"}, "run_times": {"this_property": ["r²SCAN single point with electric field gradients (24 atoms, 120 k-points): 5 s on 16 vCPUs (AMD EPYC)."]}}